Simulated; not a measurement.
{"formula": "BaSrMgP2", "space_group": "Cmc2_1", "property": "band gap under pressure", "method": {"name": "r²SCAN+rVV10, from cells of slightly less and more volume with the shape and atoms relaxed, at 0 K", "program": "dft", "known_error": "In our tests of r²SCAN on nine mostly stiff crystals without moments, the gap's dE/d ln V was on average 1.0 eV from the measured one and its dE/dP 7 meV per GPa, though a soft crystal's error per GPa can be many times that."}, "notes": ["The remaining notes are on the crystal's structure and ground state.", "The gap in r²SCAN+rVV10 is typically 20 to 30% too narrow, by our tests."], "caution": "Some of these results are doubtful; see the notes after them.", "values": {"gap_slope_with_pressure_meV_per_GPa": -23.8, "gap_slope_with_log_volume_eV": 0.97, "least_direct_gap_slope_with_log_volume_eV": 0.35, "hydrostatic_bulk_modulus_GPa": 40.7}, "structure": {"cell": {"a": 4.344, "b": 16.009, "c": 8.121}, "sites": [["Ba", "4a", 0, 0.054, 0], ["Sr", "4a", 0, 0.2009, 0.3403], ["Mg", "4a", 0, 0.4037, 0.1381], ["P", "4a", 0, 0.1785, 0.7039], ["P", "4a", 0, 0.4456, 0.8125]], "relaxed_in": "r²SCAN+rVV10", "starting_structure": "a calculated one, made by putting other elements into a structure from the Materials Project or the Crystallography Open Database and relaxing it with the learned potential PET-OMat"}, "ground_state": {"method": "r²SCAN+rVV10", "program": "dft", "energy_above_hull_meV_per_atom": 49, "band_gap_eV": 1.43, "magnetic_order": "none"}, "notes_on_the_results": {"notes": ["With 2% less and more volume (steps of 0.02 in ln V), and the shape and atoms relaxed, the pressure changes by +0.84 and −0.79 GPa, which is a bulk modulus of 40.7 GPa. Each 1% of volume changes a by 0.32%, b by 0.53% and c by 0.14%.", "The r²SCAN+rVV10 gap changes by −20 meV when squeezed and by +18 meV when stretched, so dE/d ln V is 0.97 eV and dE/dP is −23.8 meV per GPa.", "The least direct gap changes by −7 meV when squeezed and by +7 meV when stretched, so its dE/d ln V is 0.35 eV and its dE/dP is −8.6 meV per GPa.", "A slope of under 1 eV in the volume is within the method's error, so even its sign is unsure.", "The remaining notes are on the crystal's structure and ground state.", "The crystal lies 49 meV per atom above another structure of this formula, one from OQMD in space group Cmc2_1 too but with its atoms arranged differently."]}, "run_times": {"this_property": ["r²SCAN+rVV10 relaxation in a fixed cell, 6 runs (10 atoms, 160 k-points): from 11 s (2 steps) to 25 s (4 steps) on 16 vCPUs (AMD EPYC), summing to 1.9 min.", "r²SCAN+rVV10 single point with band energies, 3 runs (10 atoms, 40 k-points, bands at 26 k-points): 15 to 19 s each on 4 vCPUs (AMD EPYC), summing to 52 s.", "Together these used 35 vCPU-minutes."]}}